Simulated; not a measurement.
{"formula": "CrRhAl2", "space_group": "Fm-3m", "property": "plasma frequency and Fermi velocity", "method": {"name": "r²SCAN", "program": "The DFT code and BoltzTraP2 26.3.1", "known_error": "In our tests on 28 metals, its plasma frequencies missed the measured ones by 13% in the median and were mostly too high, most of all in the magnets Fe and FeSn, at 1.7 and 2.6 times the measured."}, "notes": ["BoltzTraP2 interpolated the bands from 145 irreducible k-points. The sums over the Fermi surface are at 300 K, without spin–orbit coupling. The plasma frequency is Drude's, unscreened. All electrons are taken to have one mean free path λ, which isn't calculated. Correlations that make electrons heavier are left out.", "These are the figures of the magnetic order that is given, and can change much with that order.", "The remaining notes are on the crystal's structure and ground state.", "r²SCAN puts the magnetic metals Cr, Fe and Co too low in energy beside many of their compounds, so one that has been made can seem unstable, most of all where that element is among its competing phases.", "r²SCAN can give a metal moments that are too large, or that the real one lacks, and can choose the wrong order."], "structure": {"cell": {"a": 6.03}, "sites": [["Cr", "4a", 0, 0, 0], ["Rh", "4b", 0.5, 0.5, 0.5], ["Al", "8c", 0.25, 0.25, 0.25]], "relaxed_in": "r²SCAN", "starting_structure": "a calculated one from the Alexandria database"}, "values": {"plasma_frequency_eV": 4.02, "rms_fermi_velocity_1e5_m_per_s": 5.3, "resistivity_times_mean_free_path_1e-16_ohm_m2": 20.1, "spin_polarisation_of_current_percent": 26}, "ground_state": {"method": "r²SCAN", "program": "dft", "energy_above_hull_meV_per_atom": 26, "magnetic_order": "ferromagnetic"}, "notes_on_the_results": {"notes": ["The mean plasma frequency is 3.18 eV for the majority spin and 2.45 eV for the minority spin, which add in squares. In these sums the two spins have 0.25 and 0.05 states per eV and atom, with root-mean-square velocities of 4.64 and 7.58 × 10⁵ m/s. With one relaxation time, the current's spin polarisation is 26%, in favour of the majority spin."]}, "run_times": {"this_property": ["r²SCAN single point with band energies, 3 runs (4 atoms, 16×16×16 k-mesh, spin-polarised): from 10 s (bands at 56 k-points) to 10 s (bands at 320 k-points) on 4 vCPUs (AMD EPYC), summing to 30 s.", "BoltzTraP2, band interpolation and Boltzmann transport, 2 runs (4 atoms, 9 bands): 12 s (56 irreducible k-points) and 14 s (145 irreducible k-points) on 4 vCPUs (Intel Xeon).", "Together these used 3.7 vCPU-minutes."]}}